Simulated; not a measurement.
{"formula": "C9H18Cl2N6OS", "space_group": "P-1", "property": "spin–orbit splittings at the band edges", "method": {"name": "r²SCAN with spin–orbit coupling", "program": "dft", "known_error": "In our tests on 11 semiconductors with no atom heavier than tellurium, r²SCAN's split-off energies were typically 5% under the measured ones (in Carrier and Wei, arXiv:cond-mat/0403409), while its gaps are usually too narrow, and its spin splittings have had only one test against measurement (Sakano et al., arXiv:1205.3005)."}, "notes": ["The bands, and so the gap, were made self-consistent with spin–orbit coupling, with no atom moved.", "The crystal has an inversion, which with time reversal keeps every level twofold, so no band's spins are split.", "Coordinates of k are in the reciprocal axes of the conventional cell.", "The remaining notes are on the crystal's structure and ground state.", "In a crystal of molecules, the gap in r²SCAN+rVV10 was typically 35 to 45% narrower than by G₀W₀ in our tests."], "structure": {"cell": {"a": 7.553, "b": 10.212, "c": 10.552, "alpha": 69.71, "beta": 73.89, "gamma": 77.48}, "sites": [["C", "2i", 0.0114, 0.1683, 0.2503], ["C", "2i", 0.0287, 0.4195, 0.3877], ["C", "2i", 0.0383, 0.0789, 0.6205], ["C", "2i", 0.0858, 0.0255, 0.2906], ["C", "2i", 0.2422, 0.0426, 0.6171], ["C", "2i", 0.2407, 0.5067, 0.9476], ["C", "2i", 0.2771, 0.9944, 0.2385], ["C", "2i", 0.2836, 0.2372, 0.1125], ["C", "2i", 0.3877, 0.8534, 0.2668], ["H", "2i", 0.1147, 0.6018, 0.2533], ["H", "2i", 0.1337, 0.7991, 0.7077], ["H", "2i", 0.135, 0.4727, 0.9187], ["H", "2i", 0.1821, 0.4459, 0.6845], ["H", "2i", 0.1801, 0.5487, 0.0342], ["H", "2i", 0.1804, 0.8723, 0.0182], ["H", "2i", 0.1998, 0.0298, 0.9345], ["H", "2i", 0.2416, 0.6117, 0.5796], ["H", "2i", 0.23, 0.2691, 0.4628], ["H", "2i", 0.2747, 0.9476, 0.6986], ["H", "2i", 0.3207, 0.0278, 0.5177], ["H", "2i", 0.2899, 0.4712, 0.3264], ["H", "2i", 0.3128, 0.5844, 0.8592], ["H", "2i", 0.311, 0.7781, 0.2597], ["H", "2i", 0.2929, 0.1288, 0.6294], ["H", "2i", 0.4076, 0.8159, 0.3733], ["H", "2i", 0.4772, 0.1461, 0.8051], ["H", "2i", 0.5114, 0.0832, 0.1086], ["O", "2i", 0.2721, 0.938, 0.9696], ["N", "2i", 0.0331, 0.8013, 0.453], ["N", "2i", 0.0887, 0.291, 0.4678], ["N", "2i", 0.1061, 0.2721, 0.1641], ["N", "2i", 0.1483, 0.5414, 0.618], ["N", "2i", 0.1554, 0.5057, 0.3173], ["N", "2i", 0.3686, 0.1029, 0.1524], ["S", "2i", 0.4179, 0.3601, 0.9893], ["Cl", "2i", 0.0632, 0.2321, 0.8634], ["Cl", "2i", 0.4802, 0.6958, 0.6107]], "relaxed_in": "r²SCAN+rVV10", "starting_structure": "a measured one from the Crystallography Open Database"}, "values": {"r²SCAN_gap_without_the_coupling_eV": 2.61, "r²SCAN_gap_with_the_coupling_eV": 2.61, "valence_top_at": "near k = (0.29, −0.29, 0.42)", "conduction_bottom_at": "zone-boundary point k = (0.5, 0, 0.5)", "valence_spin_splitting_meV": 0, "valence_spin_splitting_coefficient_α_eV_Å": 0, "conduction_spin_splitting_meV": 0, "conduction_spin_splitting_coefficient_α_eV_Å": 0}, "ground_state": {"method": "r²SCAN+rVV10", "program": "dft", "energy_above_hull_meV_per_atom": 176, "magnetic_order": "none"}, "notes_on_the_results": {"notes": ["Without the coupling, neither edge is a threefold level that lies clear of the other bands, so no split-off energy is given.", "The remaining notes are on the crystal's structure and ground state.", "Its volume ends 6% smaller than in the measured structure from which it began. The calculation leaves out thermal and zero-point expansion."]}, "run_times": {"this_property": ["r²SCAN single point, 2 runs (74 atoms): 8 s (12 k-points) and 25 s (60 k-points) on 16 vCPUs (Intel Xeon).", "r²SCAN single point with band energies, 3 runs (74 atoms, 12 k-points): from 15 s (bands at 30 k-points) to 39 s (bands at 68 k-points) on 16 vCPUs, summing to 83 s.", "r²SCAN+SOC single point with band energies (74 atoms, 12 k-points, with a search for the band edges over many further k-points): 22 s on 16 vCPUs (AMD EPYC).", "Together these used 37 vCPU-minutes."]}}